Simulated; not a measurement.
{"material": "Cu(111) on C(110) (diamond structure)", "family": "metal films on covalent crystals", "design": {"metal": "Cu(111)", "substrate": "diamond(110)"}, "interface": "Cu(111) on C(110) (diamond structure)", "metal_structure": "fcc", "model": "A clean film on a clean face, at 0 K. It is strained to a common cell with at least six of its atoms to a layer, and never to a smaller one or a multiple of that, even where the two lattices match, so it usually meets the face at many different sites. The work of adhesion is the work to part them, or twice the metal's surface energy if that is less. The contact angle follows from it by the Young–Dupré equation.", "method": "r²SCAN+rVV10 with PAW at 450 eV, in the DFT code. The learned potential PET-MAD searched for the face's reconstruction and the film's placing, and DFT relaxed the lowest that it found, with the ceramic's lower half held and the film's outer layers rigid. There is no dipole correction. Each material's crystal and surface energy, and an insulator's band edges, were calculated once beforehand, and aren't among this design's timed runs.", "check_against_measurements": {"summary": "This method failed its check. The work of adhesion was compared with published wetting, mostly read at second hand. Nearly all is of liquid drops, whose works were divided by 0.78, the median ratio of the liquids' measured tensions to the calculated surface energies. On 27 pairs, changes were 0.65 J/m² off, where 0.45 was allowed and predicting none gives 0.61, and the values were 0.7 J/m² too high on average, perhaps because the measured faces were oxidised. Changes of metal on one crystal were 0.44 off, against 0.70, and changes of crystal 0.92, against 0.36. The angle was not scored, and the height and the barrier are unchecked. Only six of the listed crystals were compared, and no film of Sb, Bi or a compound.", "properties": {}}, "work_of_adhesion_J_per_m2": 3.27, "work_to_part_J_per_m2": 3.27, "work_to_part_before_sides_relax_J_per_m2": 3.89, "work_to_part_by_PET_MAD_J_per_m2": 2.69, "given_back_as_sides_relax_J_per_m2": {"film": 0.05, "ceramic": 0.57}, "contact_angle_degrees": 40, "metal_surface_energy_J_per_m2": 1.85, "ceramic_surface_energy_mean_of_both_faces_J_per_m2": 5.98, "first_layer_above_highest_ceramic_atom_angstrom": 1.86, "first_layer_to_nearest_ceramic_atom": {"Cu–C": {"least_angstrom": 2.0, "mean_angstrom": 2.04, "film_atoms": 10, "film_atoms_near_the_least": 10, "near_means_within_angstrom": 0.35}}, "in_the_top_angstrom_of_a_cell_of_the_bare_face": "4 C", "area_angstrom2": 53.7, "film_principal_strains": [0.0494, -0.0678], "angle_as_laid_between_film_shortest_in_plane_bond_and_face_shortest_repeat_degrees": 25.2, "k_mesh": [5, 3, 1], "electron_barrier_with_HSE06_edges_eV": 4.02, "ceramic_HSE06_gap_on_its_mesh_eV": 5.34, "barrier_range_over_the_middle_atoms_eV": 0.15, "barrier_definition": "The bulk's HSE06 conduction edge, lined up on the electrostatic potential at the slab's middle atoms, less the slab's r²SCAN+rVV10 Fermi level. The range is the span of those atoms' line-ups. That span is between single sites of a thin, relaxed slab, and isn't the mean's error. In 173 test designs the innermost atoms alone moved the mean by at most about 0.25 eV.", "bulk_HSE06_and_r2SCAN_edges_seconds_on_16_CPUs": 7, "structure_relaxed_by_PET_MAD": {"cell_angstrom": [[5.032, 0.0, 0.0], [0.0, 10.674, 0.0], [0.0, 0.0, 26.443]], "elements": ["C", "C", "C", "C", "C", "C", "C", "C", "C", "C", "C", "C", "C", "C", "C", "C", "C", "C", "C", "C", "C", "C", "C", "C", "C", "C", "C", "C", "C", "C", "C", "C", "C", "C", "C", "C", "C", "C", "C", "C", "C", "C", "C", "C", "C", "C", "C", "C", "C", "C", "C", "C", "C", "C", "C", "C", "C", "C", "C", "C", "C", "C", "C", "C", "C", "C", "C", "C", "C", "C", "C", "C", "C", "C", "C", "C", "C", "C", "C", "C", "C", "C", "C", "C", "Cu", "Cu", "Cu", "Cu", "Cu", "Cu", "Cu", "Cu", "Cu", "Cu", "Cu", "Cu", "Cu", "Cu", "Cu", "Cu", "Cu", "Cu", "Cu", "Cu", "Cu", "Cu", "Cu", "Cu", "Cu", "Cu", "Cu", "Cu", "Cu", "Cu", "Cu", "Cu", "Cu", "Cu", "Cu", "Cu", "Cu", "Cu", "Cu", "Cu"], "positions_angstrom": [[3.774, 2.775, 5.503], [3.774, 6.333, 5.503], [3.774, 9.891, 5.503], [1.258, 2.775, 5.503], [1.258, 6.333, 5.503], [1.258, 9.891, 5.503], [2.516, 10.569, 5.5], [2.516, 3.453, 5.5], [2.516, 7.011, 5.5], [0.0, 10.569, 5.5], [0.0, 3.453, 5.5], [0.0, 7.011, 5.5], [0.0, 0.923, 6.558], [0.0, 4.481, 6.558], [0.0, 8.039, 6.558], [2.516, 0.923, 6.558], [2.516, 4.481, 6.558], [2.516, 8.039, 6.558], [3.774, 1.745, 6.558], [3.774, 5.303, 6.558], [3.774, 8.861, 6.558], [1.258, 1.745, 6.558], [1.258, 5.303, 6.558], [1.258, 8.861, 6.558], [3.774, 2.672, 7.852], [3.774, 6.23, 7.852], [3.774, 9.788, 7.852], [1.258, 2.672, 7.852], [1.258, 6.23, 7.852], [1.258, 9.788, 7.852], [2.516, 10.671, 7.852], [2.516, 3.555, 7.852], [2.516, 7.113, 7.852], [0.0, 10.671, 7.852], [0.0, 3.555, 7.852], [0.0, 7.113, 7.852], [0.0, 0.89, 9.108], [0.0, 4.448, 9.108], [0.0, 8.006, 9.108], [2.516, 0.89, 9.108], [2.516, 4.448, 9.108], [2.516, 8.006, 9.108], [1.258, 1.779, 9.108], [1.258, 5.337, 9.108], [1.258, 8.895, 9.108], [3.774, 1.779, 9.108], [3.774, 5.337, 9.108], [3.774, 8.895, 9.108], [3.772, 2.667, 10.371], [3.772, 6.229, 10.369], [3.776, 9.79, 10.37], [1.256, 2.667, 10.371], [1.256, 6.229, 10.369], [1.26, 9.79, 10.37], [2.517, 10.675, 10.371], [2.513, 3.552, 10.37], [2.516, 7.114, 10.368], [0.001, 10.675, 10.371], [-0.003, 3.552, 10.37], [0.0, 7.114, 10.368], [0.003, 0.907, 11.65], [-0.01, 4.462, 11.633], [0.007, 8.036, 11.637], [2.519, 0.907, 11.65], [2.506, 4.462, 11.633], [2.523, 8.036, 11.637], [1.256, 1.76, 11.65], [1.248, 5.308, 11.639], [1.266, 8.881, 11.632], [3.772, 1.76, 11.65], [3.764, 5.308, 11.639], [3.782, 8.881, 11.632], [3.757, 2.734, 12.827], [3.766, 6.291, 12.806], [3.797, 9.822, 12.855], [1.242, 2.734, 12.827], [1.25, 6.291, 12.806], [1.281, 9.822, 12.855], [2.534, 10.606, 12.83], [2.494, 3.517, 12.854], [2.516, 7.054, 12.808], [0.018, 10.606, 12.83], [-0.022, 3.517, 12.854], [0.0, 7.054, 12.808], [9.148, 8.824, 14.645], [6.632, 8.824, 14.645], [5.111, 10.98, 14.809], [7.627, 10.98, 14.809], [6.224, 13.02, 14.804], [4.735, 15.161, 14.657], [8.74, 13.02, 14.804], [7.251, 15.161, 14.657], [5.652, 6.666, 14.764], [8.168, 6.666, 14.764], [9.491, 7.415, 16.802], [6.975, 7.415, 16.802], [5.488, 9.522, 16.794], [8.004, 9.522, 16.794], [6.468, 11.67, 16.868], [4.985, 13.813, 16.835], [8.984, 11.67, 16.868], [7.501, 13.813, 16.835], [6.038, 15.927, 16.764], [8.554, 15.927, 16.764], [4.792, 6.011, 18.887], [7.308, 6.011, 18.887], [5.798, 8.146, 18.887], [8.314, 8.146, 18.887], [6.804, 10.281, 18.887], [5.295, 12.415, 18.887], [9.32, 10.281, 18.887], [7.811, 12.415, 18.887], [6.301, 14.55, 18.887], [8.817, 14.55, 18.887], [9.488, 8.857, 20.943], [6.972, 8.857, 20.943], [5.462, 10.992, 20.943], [7.978, 10.992, 20.943], [6.469, 13.127, 20.943], [4.959, 15.262, 20.943], [8.985, 13.127, 20.943], [7.475, 15.262, 20.943], [5.966, 6.722, 20.943], [8.482, 6.722, 20.943]]}, "structure_relaxed_by_DFT": {"cell_angstrom": [[5.032, 0.0, 0.0], [0.0, 10.674, 0.0], [0.0, 0.0, 26.443]], "elements": ["C", "C", "C", "C", "C", "C", "C", "C", "C", "C", "C", "C", "C", "C", "C", "C", "C", "C", "C", "C", "C", "C", "C", "C", "C", "C", "C", "C", "C", "C", "C", "C", "C", "C", "C", "C", "C", "C", "C", "C", "C", "C", "C", "C", "C", "C", "C", "C", "C", "C", "C", "C", "C", "C", "C", "C", "C", "C", "C", "C", "C", "C", "C", "C", "C", "C", "C", "C", "C", "C", "C", "C", "C", "C", "C", "C", "C", "C", "C", "C", "C", "C", "C", "C", "Cu", "Cu", "Cu", "Cu", "Cu", "Cu", "Cu", "Cu", "Cu", "Cu", "Cu", "Cu", "Cu", "Cu", "Cu", "Cu", "Cu", "Cu", "Cu", "Cu", "Cu", "Cu", "Cu", "Cu", "Cu", "Cu", "Cu", "Cu", "Cu", "Cu", "Cu", "Cu", "Cu", "Cu", "Cu", "Cu", "Cu", "Cu", "Cu", "Cu"], "positions_angstrom": [[3.774, 2.775, 5.503], [3.774, 6.333, 5.503], [3.774, 9.891, 5.503], [1.258, 2.775, 5.503], [1.258, 6.333, 5.503], [1.258, 9.891, 5.503], [2.516, 10.569, 5.5], [2.516, 3.453, 5.5], [2.516, 7.011, 5.5], [0.0, 10.569, 5.5], [0.0, 3.453, 5.5], [0.0, 7.011, 5.5], [0.0, 0.923, 6.558], [0.0, 4.481, 6.558], [0.0, 8.039, 6.558], [2.516, 0.923, 6.558], [2.516, 4.481, 6.558], [2.516, 8.039, 6.558], [3.774, 1.745, 6.558], [3.774, 5.303, 6.558], [3.774, 8.861, 6.558], [1.258, 1.745, 6.558], [1.258, 5.303, 6.558], [1.258, 8.861, 6.558], [3.774, 2.672, 7.852], [3.774, 6.23, 7.852], [3.774, 9.788, 7.852], [1.258, 2.672, 7.852], [1.258, 6.23, 7.852], [1.258, 9.788, 7.852], [2.516, 10.671, 7.852], [2.516, 3.555, 7.852], [2.516, 7.113, 7.852], [0.0, 10.671, 7.852], [0.0, 3.555, 7.852], [0.0, 7.113, 7.852], [0.0, 0.89, 9.108], [0.0, 4.448, 9.108], [0.0, 8.006, 9.108], [2.516, 0.89, 9.108], [2.516, 4.448, 9.108], [2.516, 8.006, 9.108], [1.258, 1.779, 9.108], [1.258, 5.337, 9.108], [1.258, 8.895, 9.108], [3.774, 1.779, 9.108], [3.774, 5.337, 9.108], [3.774, 8.895, 9.108], [3.772, 2.67, 10.367], [3.772, 6.23, 10.368], [3.776, 9.788, 10.368], [1.256, 2.67, 10.367], [1.256, 6.23, 10.368], [1.26, 9.788, 10.368], [2.517, 10.672, 10.368], [2.513, 3.554, 10.368], [2.517, 7.114, 10.369], [0.001, 10.672, 10.368], [-0.003, 3.554, 10.368], [0.001, 7.114, 10.369], [0.003, 0.906, 11.637], [-0.011, 4.466, 11.625], [0.008, 8.027, 11.632], [2.519, 0.906, 11.637], [2.505, 4.466, 11.625], [2.524, 8.027, 11.632], [1.255, 1.759, 11.637], [1.247, 5.317, 11.634], [1.267, 8.878, 11.627], [3.771, 1.759, 11.637], [3.763, 5.317, 11.634], [3.783, 8.878, 11.627], [3.755, 2.728, 12.792], [3.769, 6.279, 12.804], [3.801, 9.825, 12.824], [1.239, 2.728, 12.792], [1.253, 6.279, 12.804], [1.285, 9.825, 12.824], [2.536, 10.616, 12.802], [2.491, 3.516, 12.825], [2.516, 7.068, 12.808], [0.02, 10.616, 12.802], [-0.025, 3.516, 12.825], [-0.0, 7.068, 12.808], [9.28, 8.821, 14.574], [6.764, 8.821, 14.574], [5.181, 11.016, 14.758], [7.697, 11.016, 14.758], [6.25, 13.076, 14.764], [4.701, 15.248, 14.57], [8.766, 13.076, 14.764], [7.217, 15.248, 14.57], [5.69, 6.715, 14.755], [8.206, 6.715, 14.755], [9.527, 7.412, 16.777], [7.011, 7.412, 16.777], [5.537, 9.52, 16.723], [8.053, 9.52, 16.723], [6.5, 11.671, 16.808], [5.001, 13.818, 16.775], [9.015, 11.671, 16.808], [7.517, 13.818, 16.775], [6.044, 15.928, 16.721], [8.56, 15.928, 16.721], [4.792, 5.992, 18.823], [7.308, 5.992, 18.823], [5.799, 8.127, 18.823], [8.315, 8.127, 18.823], [6.805, 10.262, 18.823], [5.296, 12.396, 18.823], [9.321, 10.262, 18.823], [7.812, 12.396, 18.823], [6.302, 14.531, 18.823], [8.818, 14.531, 18.823], [9.489, 8.838, 20.879], [6.973, 8.838, 20.879], [5.463, 10.973, 20.879], [7.979, 10.973, 20.879], [6.47, 13.108, 20.879], [4.96, 15.243, 20.879], [8.986, 13.108, 20.879], [7.476, 15.243, 20.879], [5.966, 6.704, 20.879], [8.482, 6.704, 20.879]]}, "run_times": ["search of a film's placings with PET-MAD (124 atoms): 75 s on 16 vCPUs (Intel Xeon).", "r²SCAN+rVV10 relaxation of a slab, 5 runs (40 to 124 atoms): 57 to 255 s each on 16 vCPUs (Intel Xeon).", "r²SCAN+rVV10 levels of a slab (124 atoms): 58 s on 16 vCPUs (AMD EPYC)."]}